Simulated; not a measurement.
{"formula": "Sc4IrZn", "space_group": "F-43m", "property": "electric field gradients and quadrupole couplings", "method": {"name": "r²SCAN", "program": "dft", "known_error": "These runs use's own PAW data, which differ from the ground state's."}, "notes": ["The gradients are for atoms at rest. Vzz is the tensor's principal value of largest size. A coupling is the size of eQVzz/h, for the isotope's tabulated quadrupole moment Q (Stone, IAEA, INDC(NDS)-0833, 2021). A site's number counts its element's sites in the structure's order.", "Spin–orbit coupling is left out, which can move the gradients at and beside Ir. In our tests it moved some heavy elements' by next to nothing, and Bi's in Bi₂Se₃ by over half."], "caution": "Some of these results are doubtful; see the notes after them.", "structure": {"cell": {"a": 12.506}, "sites": [["Sc", "16e", 0.1085, 0.1085, 0.1085], ["Sc", "24f", 0.3127, 0, 0], ["Sc", "24g", 0.5573, 0.25, 0.25], ["Ir", "16e", 0.8946, 0.8946, 0.8946], ["Zn", "16e", 0.3293, 0.3293, 0.3293]], "relaxed_in": "r²SCAN", "starting_structure": "a guess, made by putting other elements into a known structure and scaling its cell"}, "values": {"sites": {"Sc1": {"Vzz_1e21_V_per_m2": -0.98, "asymmetry": 0.0, "isotope": "45Sc", "quadrupole_coupling_size_MHz": 5.24, "highest_NQR_line_MHz": 1.12}, "Sc2": {"Vzz_1e21_V_per_m2": 0.09, "asymmetry": 0.36, "isotope": "45Sc", "quadrupole_coupling_size_MHz": 0.49, "highest_NQR_line_MHz": 0.104}, "Sc3": {"Vzz_1e21_V_per_m2": -5.21, "asymmetry": 0.02, "isotope": "45Sc", "quadrupole_coupling_size_MHz": 27.7, "highest_NQR_line_MHz": 5.94}, "Ir": {"Vzz_1e21_V_per_m2": 23.9, "asymmetry": 0.0, "Vzz_axis": "along ⟨111⟩", "isotope": "191Ir", "quadrupole_coupling_size_MHz": 472, "highest_NQR_line_MHz": 236}, "Zn": {"Vzz_1e21_V_per_m2": 0.73, "asymmetry": 0.0, "isotope": "67Zn", "quadrupole_coupling_size_MHz": 2.17, "highest_NQR_line_MHz": 0.65}}}, "ground_state": {"method": "r²SCAN", "program": "dft", "energy_above_hull_meV_per_atom": 54, "magnetic_order": "none"}, "notes_on_the_results": {"notes": ["Among the atoms of Ir, Vzz lies along 4 different directions.", "By Löwdin's projections in the DFT code, Ir's d orbitals hold 8.21 electrons, and dxy + dx²−y² − (dxz + dyz)/2 − dz² is 0.00, with z along the axis of Vzz. These counts move charge from anions to cations, so they compare only between sites with like neighbours, and to about 0.03 electron. A positive imbalance makes Vzz more positive, but uneven p orbitals, which aren't counted, often outweigh it.", "The gradient at Ir is less sure than the known error says.", "At Sc1, Sc2, Sc3 and Zn, a coarser mesh of k-points may change the gradient by up to a quarter, or by 0.04 × 10²¹ V/m² where it is small."]}, "run_times": {"this_property": ["r²SCAN single point with electric field gradients (24 atoms, 432 k-points): 72 s on 4 vCPUs (Intel Xeon).", "r²SCAN single point with electric field gradients on a coarser k-mesh as a check (24 atoms, 6×6×6 k-mesh): 2.3 min on 4 vCPUs (Intel Xeon).", "r²SCAN single point (24 atoms, 6×6×6 k-mesh): 42 s on 16 vCPUs (Intel Xeon).", "Together these used 25 vCPU-minutes."]}}